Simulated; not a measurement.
{"formula": "C5H9N3S", "space_group": "P-1", "property": "band gap under pressure", "method": {"name": "r²SCAN+rVV10, from cells of slightly less and more volume with the shape and atoms relaxed, at 0 K", "program": "dft", "known_error": "In our tests of r²SCAN on nine mostly stiff crystals without moments, the gap's dE/d ln V was on average 1.0 eV from the measured one and its dE/dP 7 meV per GPa, though a soft crystal's error per GPa can be many times that."}, "notes": ["The remaining notes are on the crystal's structure and ground state.", "In a crystal of molecules, the gap in r²SCAN+rVV10 was typically 35 to 45% narrower than by G₀W₀ in our tests."], "caution": "Some of these results are doubtful; see the notes after them.", "structure": {"cell": {"a": 5.831, "b": 7.729, "c": 8.888, "alpha": 107.53, "beta": 100.43, "gamma": 106.05}, "sites": [["C", "2i", 0.0025, 0.4197, 0.2826], ["C", "2i", 0.0974, 0.2537, 0.8975], ["C", "2i", 0.1442, 0.2251, 0.422], ["C", "2i", 0.1923, 0.3592, 0.3534], ["C", "2i", 0.3321, 0.1551, 0.4953], ["H", "2i", 0.0468, 0.8391, 0.5775], ["H", "2i", 0.1744, 0.9492, 0.0681], ["H", "2i", 0.1903, 0.6536, 0.7225], ["H", "2i", 0.2714, 0.7891, 0.1449], ["H", "2i", 0.2742, -0.0025, 0.4365], ["H", "2i", 0.3172, 0.4893, 0.8661], ["H", "2i", 0.3526, 0.1872, 0.627], ["H", "2i", 0.3796, 0.426, 0.3486], ["H", "2i", 0.5146, 0.2203, 0.4814], ["N", "2i", 0.058, 0.5564, 0.226], ["N", "2i", 0.135, 0.8391, 0.1107], ["N", "2i", 0.1371, 0.3988, 0.8393], ["S", "2i", 0.3434, 0.1954, 0.971]], "relaxed_in": "r²SCAN+rVV10", "starting_structure": "a measured one from the Crystallography Open Database"}, "values": {"gap_slope_with_pressure_meV_per_GPa": null, "gap_slope_with_log_volume_eV": null, "least_direct_gap_slope_with_log_volume_eV": null, "hydrostatic_bulk_modulus_GPa": null}, "ground_state": {"method": "r²SCAN+rVV10", "program": "dft", "energy_above_hull_meV_per_atom": 208, "band_gap_eV": 2.73, "magnetic_order": "none"}, "notes_on_the_results": {"notes": ["Under pressure the cell's shape doesn't follow smoothly, so the numbers that follow may be far off, and don't count as results. With 2% less and more volume (steps of 0.02 in ln V), and the shape and atoms relaxed, the pressure changes by +0.24 and −0.21 GPa, which is a bulk modulus of 11.4 GPa. Each 1% of volume changes a by 0.18%, b by 0.30% and c by 0.41%, and the angles too. The r²SCAN+rVV10 gap changes by −20 meV when squeezed and by +19 meV when stretched, so dE/d ln V is 0.97 eV and dE/dP is −85.2 meV per GPa. The least direct gap changes by −20 meV when squeezed and by +19 meV when stretched, so its dE/d ln V is 0.97 eV and its dE/dP is −85.0 meV per GPa.", "The remaining notes are on the crystal's structure and ground state.", "Its volume ends 8% smaller than in the measured structure from which it began. The calculation leaves out thermal and zero-point expansion.", "Another structure of this formula, a measured one (COD 2201354) in space group P2_1/c, made of separate C₅H₉N₃S molecules whose atoms are bonded differently, lies 31 meV per atom below the crystal."]}, "run_times": {"this_property": ["r²SCAN+rVV10 relaxation in a fixed cell, 11 runs (36 atoms, 128 k-points): from 22 s (1 step) to 2.3 min (11 steps) on 16 vCPUs (Intel Xeon), summing to 12 min.", "r²SCAN+rVV10 single point with band energies, 3 runs (36 atoms, 36 k-points, bands at 80 k-points): 11 to 15 s each on 16 vCPUs (Intel Xeon), summing to 40 s.", "Together these used 3.3 vCPU-hours."]}}